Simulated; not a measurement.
{"formula": "V4Ga3", "space_group": "I4/mmm", "property": "magnetic ordering temperature, exchange couplings and magnons", "method": {"name": "r²SCAN linear response, with a classical Monte Carlo", "program": "The DFT code and UppASD 6.0.2"}, "notes": ["The spins are turned slightly, with all the electrons free to relax, and the energy is mapped on E = −Σ J e·e over pairs of unit vectors, so a positive J favours parallel spins.", "The model leaves out anisotropy, which can hold a collinear order against a small gain.", "The Curie–Weiss temperature is much rougher than an ordering temperature, and can have the wrong sign where couplings compete.", "A coupling's neighbours are the number of such pairs that an atom of its first site has, on average.", "An element's sites are numbered as they come in the structure.", "The remaining notes are on the crystal's structure and ground state.", "r²SCAN can give a metal moments that are too large, or that the real one lacks, and can choose the wrong order.", "r²SCAN's large moments on V made several metals' volumes over 5% too large in our tests."], "caution": "Some of these results are doubtful; see the notes after them.", "values": {"neel_temperature_K": 491, "mean_field_temperature_K": 881, "curie_weiss_temperature_K": -507, "model_keeps_the_order": false, "magnon_bandwidth_meV": null, "mean_spins_with_what_they_induce_μB": {"V1": 1.94, "V2": 1.31}, "chief_couplings": [{"pair": "V1–V2", "distance_Å": 2.61, "neighbours": 4, "spins": "opposed", "J_meV": -56.7}, {"pair": "V1–V2", "distance_Å": 4.73, "neighbours": 4, "spins": "parallel", "J_meV": 8.5}, {"pair": "V1–V2", "distance_Å": 5.27, "neighbours": 8, "spins": "opposed", "J_meV": 6.2}, {"pair": "V2–V2", "distance_Å": 2.89, "neighbours": 1, "spins": "opposed", "J_meV": 26.1}, {"pair": "V2–V2", "distance_Å": 3.24, "neighbours": 4, "spins": "parallel", "J_meV": -10.0}, {"pair": "V2–V2", "distance_Å": 4.58, "neighbours": 4, "spins": "parallel", "J_meV": -9.9}, {"pair": "V2–V2", "distance_Å": 5.42, "neighbours": 4, "spins": "opposed", "J_meV": -16.4}, {"pair": "V1–V1", "distance_Å": 3.24, "neighbours": 4, "spins": "parallel", "J_meV": 8.5}, {"pair": "V1–V1", "distance_Å": 4.83, "neighbours": 4, "spins": "parallel", "J_meV": 8.5}]}, "structure": {"cell": {"a": 3.241, "c": 19.275}, "sites": [["V", "4e", 0, 0, 0.1396], ["V", "4e", 0, 0, 0.425], ["Ga", "2a", 0, 0, 0], ["Ga", "4e", 0, 0, 0.2876]], "relaxed_in": "r²SCAN", "starting_structure": "a calculated one from the Alexandria database"}, "ground_state": {"method": "r²SCAN", "program": "dft", "energy_above_hull_meV_per_atom": 75, "magnetic_order": "antiferromagnetic"}, "notes_on_the_results": {"notes": ["The state that began with all its spins parallel has lost its moments, and lies 41 meV per spin above this order in r²SCAN, which is far less than parallel spins do in the model. So its spins don't follow the model, and none of these values can be relied on.", "In this calculation it is a metal. The moment on Ga2 (0.17 μB) counts as induced, and not as a spin. Induced moments are by Hirshfeld's partitioning.", "All of one atom's couplings add up to: V1 +267, V2 +178 meV. In such a sum each counts as positive where it favours this order. The model fades them out between 12 and 24 Å, and each sum is of the faded ones, though the chief couplings are given whole. In the model, parallel spins lie 198 meV per spin above this order, with the structure held.", "Cooled in UppASD, the model ends in a spiral or canted state, 1.1 meV per spin below this order. That gain is 1.0% of the cooled state's energy. In that state the V1–V2 pairs at 2.61 Å that are opposed in this order have a mean cosine of −0.86, and the V2–V2 pairs at 4.58 Å that are parallel in this order have a mean cosine of +0.48.", "In a classical Monte Carlo (UppASD) the cooled state orders at 491 K, against 881 K in mean field. That state isn't the collinear order that was calculated, but is nearly level with it and has no net moment either, so its temperatures are taken for the crystal's. Couplings that oppose this order cancel 50% of those that favour it. The Monte Carlo's figure is sensitive to errors in that share.", "The response is on a k-mesh of 675 points, with a smearing of 0.1 eV.", "A metal's distant couplings converge slowly. In our test on 142 metals of up to 16 atoms, by the force theorem, a k-mesh 1.5 times as fine, with the couplings faded out by 36 Å, changed the mean-field temperature by a median 1%. It changed those stiffnesses and magnon speeds that we would give as values by a median 3%, and one in ten by over 14%, and it reversed the order's stability against small turns in 9 of the metals."]}, "run_times": {"this_property": ["r²SCAN single point (14 atoms, 72 k-points, spin-polarised, light settings): 12 s on 4 vCPUs (AMD EPYC).", "r²SCAN single point with exchange couplings (14 atoms, 675 k-points, spin-polarised): 17 min on 16 vCPUs (Intel Xeon).", "UppASD, classical Heisenberg Monte Carlo temperature scan with the model's ground state (8 spins and 9,226 couplings per cell, supercells of some thousands of spins): 25 min on 4 vCPUs (AMD EPYC).", "Together these used 6.2 vCPU-hours."]}}